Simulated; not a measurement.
{"formula": "CsLuMnO3", "space_group": "Cmcm", "property": "relaxed structure and formation energy", "method": {"name": "r²SCAN+U (U = 1.7 eV on Mn)", "program": "dft", "known_error": "On oxides and halides with a U in our tests, it missed measured formation enthalpies by 0.03 eV per atom and volumes by 1% on average. Its competing phases and elements may have used any of our builds. Put on one zero, their energies agreed within 0.13 meV per atom in nine of ten, but about one magnetic run in fifty ended in another state."}, "notes": ["A learned potential took the relaxation's first steps, and DFT finished it. No distortion of lower symmetry was looked for, except any that an order of spins or orbitals brings, so the crystal may be unstable against one.", "The hull is built from a list of measured and predicted phases of these elements, in the same method. Most of those were relaxed by a learned potential and then loosely by DFT, which in a few left the potential's cell as it was.", "The energies of the metals with a U, and of O₂, F₂ and Cl₂, each have a shift that is fitted to measured formation enthalpies.", "A label such as O1 counts that element's sites, in the structure's order.", "The formation energy is relative to bcc Cs, hcp Lu (ferromagnetic in r²SCAN, unlike the real metal; the moments lower that metal by about 25 meV per Lu atom), Mn's fitted energy and O₂'s fitted energy.", "Our list of phases has no other structure of this formula, so none was compared.", "Its gap is called direct or indirect in the zone of the magnetic cell, which is twice as large as the crystal's primitive cell and folds its bands.", "In our tests on oxides of divalent Mn or Ni, the gap in r²SCAN with a U was mostly too narrow, by up to 1.8 eV.", "r²SCAN+U can choose the wrong magnetic order, or give one to a crystal that really has none."], "values": {"formation_energy_eV_per_atom": -2.575, "energy_above_hull_meV_per_atom": 54, "band_gap_eV": 2.25, "gap_is_direct": false, "least_direct_gap_eV": 2.49, "density_g_per_cm3": 6.09, "volume_Å3_per_atom": 18.67, "magnetic_order": "antiferromagnetic", "kind_of_order_is_decided_in_this_method": true, "net_moment_μB_per_formula_unit": 0.0, "dimensions_of_bonding": 3, "is_polar": false, "nearest_neighbours_Å": {"Mn–O": 1.95, "Lu–O": 2.26, "Cs–O": 2.96}, "neighbours": {"Cs": "8 O (2 at 2.96, 2 at 3.17 and 4 at 3.88 Å), 2 Cs at 3.50 Å and 2 Mn at 3.64 Å [5 more O at 4.46 to 4.58 Å]", "Lu": "6 O at 2.26 Å [LuO₆ octahedron, angles 78 to 102°]", "Mn": "4 O (2 at 1.95 and 2 at 2.16 Å) [MnO₄, with angles of 95, 108 and 161°]", "O1": "2 Mn at 2.16 Å, 2 Lu at 2.26 Å and 2 Cs at 3.17 Å", "O2": "1 Mn at 1.95 Å, 2 Lu at 2.26 Å and 3 Cs (1 at 2.96 and 2 at 3.88 Å)"}, "shortest_distances_of_other_pairs_Å": {"Lu–Mn": 3.05, "Lu–Lu": 3.5, "Mn–Mn": 3.5}, "lowest_mixture_of_other_formulas": [{"formula": "Lu2O3", "space_group": "Ia-3", "share_of_atoms": 0.417, "formation_energy_eV_per_atom": -3.949, "structure_is_from": "the Materials Project"}, {"formula": "Cs3Mn2O4", "space_group": "P2_1/c", "share_of_atoms": 0.375, "formation_energy_eV_per_atom": -1.747}, {"formula": "MnO", "space_group": "Fm-3m", "share_of_atoms": 0.167, "formation_energy_eV_per_atom": -1.97, "structure_is_from": "the Materials Project"}, {"formula": "Cs", "share_of_atoms": 0.042}], "energy_above_that_mixture_meV_per_atom": 54}, "structure": {"cell": {"a": 3.498, "b": 14.212, "c": 9.012}, "sites": [["Cs", "4c", 0, 0.3004, 0.25], ["Lu", "4a", 0, 0, 0], ["Mn", "4c", 0, 0.5756, 0.25], ["O", "4c", 0, 0.9865, 0.25], ["O", "8f", 0, 0.4022, 0.5365]], "relaxed_in": "r²SCAN+U (U = 1.7 eV on Mn)", "before_relaxation": {"source": "a calculated one from the Open Quantum Materials Database", "space_group": "Cmcm", "cell": {"a": 3.493, "b": 13.938, "c": 8.992}, "sites": [["Cs", "4c", 0, 0.2962, 0.25], ["Lu", "4a", 0, 0, 0], ["Mn", "4c", 0, 0.5743, 0.25], ["O", "4c", 0, 0.9837, 0.25], ["O", "8f", 0, 0.4002, 0.5348]]}}, "notes_on_the_results": {"notes": ["Through its 6 O, Lu shares edges with 2 Lu and 4 Mn, and corners with 2 Lu (Lu–O–Lu 170°). Through its 4 O, Mn shares edges with 4 Lu, and corners with 2 Mn (Mn–O–Mn 108°). That count leaves out Cs.", "The relaxed crystal is itself among the listed phases, one from OQMD.", "Occupations of the d shells' natural orbitals, out of 1 for each spin, with U = 1.7 eV on Mn: Mn, majority 0.99 × 4, 0.91 and minority 0.15, 0.08, 0.07 × 2, 0.03."]}, "run_times": {"relaxation_and_ground_state": ["The learned potential PET-OMat, first guess at the structure, which DFT may not use (12 atoms): 10 s on 4 vCPUs (AMD EPYC).", "r²SCAN+U single point, 4 runs (spin-polarised): from 14 s (12 atoms, 40 k-points) to 56 s (48 atoms, 36 k-points, light settings) on 4 vCPUs, summing to 2.2 min.", "r²SCAN+U relaxation (12 atoms, 40 k-points, spin-polarised, 6 steps): 31 s on 4 vCPUs (Intel Xeon 6975P-C).", "r²SCAN+U single point, 8 runs (spin-polarised, light settings): from 11 s to 39 s (both of those: 24 atoms, 20 k-points) on 4 vCPUs, summing to 3.3 min.", "r²SCAN+U single point, 4 runs (24 atoms, spin-polarised): from 7 s (30 k-points, light settings) to 31 s (90 k-points) on 16 vCPUs, summing to 56 s.", "r²SCAN+U relaxation (24 atoms, 24 k-points, spin-polarised, 4 steps): 24 s on 16 vCPUs (Intel Xeon).", "r²SCAN+U single point with band energies, 3 runs (24 atoms, 90 k-points, spin-polarised): from 35 s (bands at 9 k-points) to 85 s (bands at 80 k-points) on 16 vCPUs, summing to 2.8 min.", "Together these used 91 vCPU-minutes."]}}